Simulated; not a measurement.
{"title": "the dangling bond of (*C)₃Si• taking Cl from HCl, on 4H-SiC(0001), with one H on each top Si atom", "sort": "a dangling bond's halogenation", "process": "chemical etching, by neutral molecules or atoms in a vacuum, with no ions, light or solvent", "equation": "(*C)₃Si• + HCl(g) → (*C)₃SiCl + H(g)", "notation": "A star marks an atom that is bound to the rest of the solid, a dot a dangling bond, and (g) one molecule or atom in the gas.", "surface": "4H-SiC(0001), with one H on each top Si atom. On the reacting Si atom, H was taken off, which leaves a dangling bond.", "molecules": ["HCl, hydrogen chloride"], "series": [{"series": "A dangling bond takes a halogen from a molecule (the surface: 4H-SiC(0001), with one H on each top Si atom; the site: 1; the atom's end groups: none; the atom's bonds to the solid: 3)", "what_changes": "the etchant", "here": "HCl"}, {"series": "A dangling bond takes a halogen from a molecule (the etchant: HCl; the atom's end groups: none; the atom's bonds to the solid: 3)", "what_changes": "the surface and its site", "here": "4H-SiC(0001), with one H on each top Si atom; site 1; (*C)₃Si"}], "method": {"slab": "The slab was cut from the bulk crystal, with 4 bilayers and an H-capped back. The lowest bilayer and its H are held. For this record DFT relaxed all but the 36 held atoms of the slab's 119 (Si₄₈C₄₈H₂₃), in a periodic cell of 10.65 by 10.65 Å at 120° (0.98 nm²) that is 27.5 Å high. The cell's sides and the held atoms' places were set beforehand, with our DFT code, another plane-wave PAW code.", "dft": "Plane-wave PAW DFT in VASP 6.6.1, with a cutoff of 500 eV, the Γ point alone, Gaussian smearing of 0.01 eV and a dipole correction. Each gas is one molecule in a box, at the same cutoff. The PAW datasets are VASP's C_GW_new, Cl_h, H_GW and Si, whose projectors are applied in real space on slabs. Structures were converged on r²SCAN+rVV10's own forces, to 0.03 eV/Å unless a doubt says otherwise, by our optimiser, in which a learned potential only chooses the next point. A few later relaxations took BFGS steps instead. Each energy is then a single point from a fresh start, with its total moment held at a whole number. Where a closed shell on a slab had orbitals that polarise easily, or a narrow gap, a start with opposed moments was tried too, and a triplet if that won, if the gap was narrow or, in r²SCAN+rVV10, if one atom had filled and empty levels close together. A molecule with a small gap was tried at other total moments. Other methods began from r²SCAN+rVV10's moments, and on a slab kept an open shell's total. The lowest state is given, and that search can miss a lower one. The values in HSE06-D3(BJ), rev-vdW-DF2 and RPBE are such single points on r²SCAN+rVV10's structures, and not those methods' own minima or saddles. RPBE has no dispersion term, so can put a state that dispersion binds, as it does a large adsorbed molecule, far too high. Short launches in RPBE start each run, seed its spins, and print the charges of r²SCAN+rVV10's orbitals, which they then hold still. Their energies and forces, of which VASP can warn, aren't used. HSE06's exact exchange is on VASP's coarser grid (PRECFOCK = Fast), which by an estimate puts about 1% of such cases off by 0.02 to 0.05 eV, or over 10% of a small value.", "search": "Paths were searched with the potential PET-MAD (PET-MAD-S 1.6, learned from r²SCAN without spin), with D3(BJ) added. From 1 choice of reacting atoms it relaxed 80 poses with the bonds half made, tried to climb from 5 of them to saddles, and drove the bonds from 26 other starts, and found 0 paths. One of the lowest paths was then tried in DFT. Each saddle has a negative curvature in DFT, and was followed down on both sides. A lower path, or another reaction altogether, may exist. Any barrier between the gas and the path's start wasn't searched for in DFT. Beside those counts, a second search from 25 new starts, with another learned potential, offered DFT one further path. The path that is given came from it. The lowest product was also sought by a second search, from new starts. DFT also relaxed an adsorbed form that was built from a like step's. That gave the adsorbed complex.", "clusters": "A value “on a cluster” is the slab's in HSE06-D3(BJ), plus the named method's less HSE06-D3(BJ)'s on C3H10ClSi, which is cut from each structure around the reacting atoms, with H on its 9 cut bonds. A gas is its own cluster. Those runs are PySCF's, all-electron and scalar-relativistic (X2C), with density fitting and no counterpoise correction. The functionals are in x2c-TZVPPall with added diffuse functions, and the VV10 and rVV10 terms are evaluated on densities that were converged without them. CCSD(T) is on restricted Hartree–Fock orbitals in x2c-TZVPPall, with a frozen core, and without the empty natural orbitals that MP2 and HSE06 hardly fill. MP2 adds those orbitals and the step to x2c-QZVPPall with diffuse functions, without extrapolating. Whatever the cluster leaves out, such as most of a molecule's binding by dispersion, stays the hybrid's. As a test of the cut, the change from r²SCAN+rVV10 to HSE06-D3(BJ) in the reaction energy differs by 0.12 eV between cluster and slab, or 43% of that value. In six steps of deposition, ωB97M-V's values on a cluster lay a mean 0.07 eV (6%) from its values on the whole slab in our DFT code, mostly binding more, and 0.19 eV (25%) for one adsorption.", "zero_point_terms": "They are harmonic, from the vibrations of 6 atoms at and around the reacting bonds, with all the others held. DFT's are from central differences of 0.03 Å, which soften the turning of an X–H, so that a free H₂'s or HF's reads up to about 200i cm⁻¹. "}, "known_errors": ["For five abstractions of H from silanes and germane by H or Br atoms in the gas, whose measured activation energies are 0.03 to 0.22 eV, r²SCAN+rVV10 and HSE06-D3(BJ) gave no barrier, and CCSD(T) on r²SCAN+rVV10's paths was 67% too low, so all missed our mark. These checks, and any counts of repeated searches, are from calculations in our DFT code, another code. The quickest 26 of 28 steps that were searched afresh in both codes had the same sort of outcome, though in one a search found only a part of the path. Their r²SCAN+rVV10 barriers and other energies differed by a mean 0.018 eV (under 2%), and by at most 0.05 eV but for two reaction energies (0.13 and 0.28 eV), whose searches probably found different products. The other 2 weren't compared.", "In a random 44 steps with a whole barrier, a harder search from another seed moved that by a mean 0.04 eV (3%), and lowered no highest saddle by over 0.05 eV, but in two it found only a barrier 0.3 or 0.5 eV (5 or 48%) higher. Of eight with a partial or stray path, it lowered one by 1.05 eV (75% of those barriers' mean). Of 11 with no barrier, it gave a saddle in one. ", "Energies are electronic ones, extrapolated to no smearing, with no zero-point, thermal or entropy terms and no spin–orbit coupling. They hold for this slab and coverage, and the slab's size wasn't varied for this case."], "doubts": ["Semilocal DFT spreads an unpaired electron too widely, which usually lowers a radical's barriers, and can remove them."], "reacting_bonds": {"mechanism_searched": "The reacting Si atom takes Cl from the molecule, whose rest leaves as a radical. Its taking H instead wasn't searched, and may be easier.", "site_and_mechanism": "directly", "bonds_to_form": ["Si85–Cl120"], "bonds_to_break": ["Cl120–H121"]}, "outcome": "One saddle was found on the path.", "values": [{"quantity": "barrier", "definition": "The energy of the saddle less that of the adsorbed complex. The path itself starts 0.14 eV above the latter, and no barrier between those two was calculated.", "eV": {"r²SCAN+rVV10": 0.47, "CCSD(T) on a cluster": null, "HSE06-D3(BJ)": 0.51, "rev-vdW-DF2": 0.44, "RPBE": 0.65, "ωB97M-V on a cluster": null}, "agreement": "The slab's 3 methods with dispersion span 0.07 eV, or 15% of r²SCAN+rVV10's value.", "zero_point_term_to_add_eV": {"r²SCAN+rVV10": -0.09}}, {"quantity": "saddle's energy from the gas", "definition": "The energy of the saddle less that of the reactants apart. It's negative where the saddle lies below the gas's level.", "eV": {"r²SCAN+rVV10": 0.2, "CCSD(T) on a cluster": 0.42, "HSE06-D3(BJ)": 0.21, "rev-vdW-DF2": 0.17, "RPBE": 0.64, "ωB97M-V on a cluster": 0.34}, "agreement": "The slab's 3 methods with dispersion agree on the sign, and span 0.04 eV, or 20% of r²SCAN+rVV10's value. RPBE, without dispersion, has the same sign as r²SCAN+rVV10.", "zero_point_term_to_add_eV": {"r²SCAN+rVV10": -0.08}}, {"quantity": "reverse barrier", "definition": "The energy of the saddle less that of the path's end.", "eV": {"r²SCAN+rVV10": 0.5, "CCSD(T) on a cluster": 0.85, "HSE06-D3(BJ)": 0.63, "rev-vdW-DF2": 0.33, "RPBE": 0.41, "ωB97M-V on a cluster": 0.85}, "agreement": "The slab's 3 methods with dispersion span 0.30 eV, or 60% of r²SCAN+rVV10's value.", "zero_point_term_to_add_eV": {"r²SCAN+rVV10": 0.04}}, {"quantity": "adsorption energy", "definition": "The energy of the adsorbed complex less that of the reactants apart. It's negative where the gas binds, before it reacts. Only places near the reacting sites were searched.", "eV": {"r²SCAN+rVV10": -0.27, "CCSD(T) on a cluster": null, "HSE06-D3(BJ)": -0.31, "rev-vdW-DF2": -0.28, "RPBE": -0.01, "ωB97M-V on a cluster": null}, "agreement": "The slab's 3 methods with dispersion agree on the sign, and span 0.04 eV, or 15% of r²SCAN+rVV10's value.", "zero_point_term_to_add_eV": {"r²SCAN+rVV10": 0.02}}, {"quantity": "reaction energy", "definition": "The energy of the products apart less that of the reactants apart. It's negative where the step releases energy. The surface after was relaxed from this path's end, and may not be in its lowest form.", "eV": {"r²SCAN+rVV10": -0.27, "CCSD(T) on a cluster": -0.42, "HSE06-D3(BJ)": -0.41, "rev-vdW-DF2": -0.13, "RPBE": 0.22, "ωB97M-V on a cluster": -0.53}, "agreement": "The slab's 3 methods with dispersion agree on the sign, and span 0.28 eV, or 104% of r²SCAN+rVV10's value. RPBE, without dispersion, has the opposite sign to r²SCAN+rVV10.", "zero_point_term_to_add_eV": {"r²SCAN+rVV10": -0.13}}, {"quantity": "reaction energy before anything leaves", "definition": "The energy of the path's end less that of the reactants apart.", "eV": {"r²SCAN+rVV10": -0.3, "CCSD(T) on a cluster": -0.43, "HSE06-D3(BJ)": -0.42, "rev-vdW-DF2": -0.17, "RPBE": 0.23, "ωB97M-V on a cluster": -0.52}, "agreement": "The slab's 3 methods with dispersion agree on the sign, and span 0.25 eV, or 83% of r²SCAN+rVV10's value. RPBE, without dispersion, has the opposite sign to r²SCAN+rVV10.", "zero_point_term_to_add_eV": {"r²SCAN+rVV10": -0.12}}, {"quantity": "desorption energy of what leaves", "definition": "The energy of the products apart less that of the path's end. It includes the surface's relaxation afterwards, and no barrier to it was searched for.", "eV": {"r²SCAN+rVV10": 0.02, "CCSD(T) on a cluster": 0.0, "HSE06-D3(BJ)": 0.01, "rev-vdW-DF2": 0.03, "RPBE": -0.01, "ωB97M-V on a cluster": -0.01}, "agreement": "The slab's 3 methods with dispersion agree on the sign, and span 0.02 eV.", "zero_point_term_to_add_eV": {"r²SCAN+rVV10": -0.01}}], "rate_constants": {"about": "log₁₀ of rates in s⁻¹ over one saddle at one site, by harmonic transition-state theory. Each takes its method's energies, and r²SCAN+rVV10's quantum vibrations of the atoms that the zero-point terms cover, with those under 50 cm⁻¹ raised to that. The spread is that of the methods with dispersion. It isn't the whole error, since tunnelling, other paths, anharmonic motion and the other atoms' entropy are left out. None is given where a barrier is too low for the theory, or from a molecule that the method binds by under 3kT. They haven't been checked against measurements, and aren't rates of growth or etching.", "tables": [{"of": "From the gas over the saddle. It's for a free site and an ideal gas at 1 Torr, and holds while adsorbed molecules mostly desorb again. None is given where they would mostly fill the site.", "rates": [{"celsius": 25, "log10_per_second": {"r²SCAN+rVV10": 0.9, "CCSD(T) on a cluster": -2.8, "HSE06-D3(BJ)": 0.8, "rev-vdW-DF2": 1.5, "RPBE": -6.5, "ωB97M-V on a cluster": -1.4}, "spread_in_decades": 4.3}, {"celsius": 250, "log10_per_second": {"r²SCAN+rVV10": 1.9, "CCSD(T) on a cluster": -0.2, "HSE06-D3(BJ)": 1.9, "rev-vdW-DF2": 2.3, "RPBE": -2.3, "ωB97M-V on a cluster": 0.6}, "spread_in_decades": 2.5}, {"celsius": 600, "log10_per_second": {"r²SCAN+rVV10": 2.6, "CCSD(T) on a cluster": 1.4, "HSE06-D3(BJ)": 2.6, "rev-vdW-DF2": 2.9, "RPBE": 0.1, "ωB97M-V on a cluster": 1.9}, "spread_in_decades": 1.5}]}, {"of": "From the adsorbed complex over the saddle. The molecule can desorb instead, so this doesn't rank gases by how readily they react.", "rates": [{"celsius": 25, "log10_per_second": {"r²SCAN+rVV10": 5.9, "HSE06-D3(BJ)": 5.1, "rev-vdW-DF2": 6.3, "RPBE": null}, "spread_in_decades": 1.2}, {"celsius": 250, "log10_per_second": {"r²SCAN+rVV10": 8.7, "HSE06-D3(BJ)": 8.3, "rev-vdW-DF2": 9.0, "RPBE": null}, "spread_in_decades": 0.7}, {"celsius": 600, "log10_per_second": {"r²SCAN+rVV10": 10.3, "HSE06-D3(BJ)": 10.0, "rev-vdW-DF2": 10.5, "RPBE": null}, "spread_in_decades": 0.5}]}]}, "notes": ["A separate search over sites and conformers found no product of this equation alone that lies more than 0.05 eV below this path's.", "CCSD(T) on a cluster gave no energy for the adsorbed complex. That calculation wasn't run.", "ωB97M-V on a cluster gave no energy for the adsorbed complex. That calculation wasn't run."], "states": {"about": "All of these are r²SCAN+rVV10's, unless a key names another method. An atom's number is its place in the cell, and a bonded neighbour is any atom within about 1.3 times the sum of the covalent radii, which at a saddle can be a mere contact. Energies count from the surface before the step, with any arriving gas far away. An imaginary wavenumber is from DFT's curvature along a direction that the optimiser's model gave, so its size is roughly a lower limit. Stiff vibrations are the harmonic ones above 1300 cm⁻¹, of the atoms around the reacting bonds alone. An atom's moment is that within its Voronoi cell. A slab's gap and edges are those of the whole thin slab at its k-points, surface states and underside included, so they aren't the material's own. Where a molecule has no bound empty level, its LUMO is a state of its box. The dipole is the whole cell's, and is positive where its positive end is on top. Bader's charges are from VASP's smooth valence density, in basins that critic2 found, and in tests lay up to 0.23 e from those of our DFT code (about 6% of Si's, and 10% of H's). ", "in_order": [{"state": "the surface before the step", "is": "a minimum", "bonded_neighbours_Å": {"Si85": "C82 1.88, C73 1.88, C83 1.88"}, "bader_charges_e": {"Si85": 2.06}, "moments_muB": {"cell": 1.0, "Si85": 0.64}, "gap_eV": {"r²SCAN+rVV10": 1.74, "HSE06-D3(BJ)": 2.21}, "band_edges_from_the_vacuum_eV": {"r²SCAN+rVV10": {"highest_filled": -5.37, "lowest_empty": -3.63}, "HSE06-D3(BJ)": {"highest_filled": -5.63, "lowest_empty": -3.42}}, "dipole_e_Å": -1.04}, {"state": "the arriving gas", "is": "a molecule of HCl", "lengths_Å": {"Cl120–H121": 1.28}, "stiff_vibrations_per_cm": [2979], "bonded_neighbours_Å": {"Cl120": "H121 1.28", "H121": "Cl120 1.28"}, "bader_charges_e": {"Cl120": -0.3, "H121": 0.3}, "homo_lumo_gap_eV": {"r²SCAN+rVV10": 7.79, "HSE06-D3(BJ)": 8.3}}, {"state": "the adsorbed complex", "is": "a minimum off the path, the lowest that was found with the gas whole, which may lie at another site", "energy_eV": -0.27, "lengths_Å": {"Cl120–H121": 1.34, "H121–Si85": 2.19, "Cl120–Si85": 3.53}, "stiff_vibrations_per_cm": [2094], "bonded_neighbours_Å": {"Si85": "C82 1.87, C83 1.87, C73 1.87", "Cl120": "H121 1.34", "H121": "Cl120 1.34"}, "bader_charges_e": {"Si85": 2.14, "Cl120": -0.37, "H121": 0.23, "sum over the atoms from the gas": -0.14}, "moments_muB": {"cell": 1.0, "Si85": 0.39, "H121": 0.21, "Cl120": 0.13}, "gap_eV": {"r²SCAN+rVV10": 1.63, "HSE06-D3(BJ)": 2.1}, "dipole_e_Å": -1.34}, {"state": "the path's start", "is": "a minimum", "energy_eV": -0.13, "lengths_Å": {"Si85–Cl120": 3.63, "Cl120–H121": 1.28}}, {"state": "the saddle", "is": "a saddle", "energy_eV": 0.2, "lengths_Å": {"Si85–Cl120": 2.39, "Cl120–H121": 1.5}, "angles_deg": {"H121–Cl120–Si85": 177}, "imaginary_wavenumber_per_cm": 258, "bonded_neighbours_Å": {"Si85": "C73 1.87, C83 1.87, C82 1.87, Cl120 2.39", "Cl120": "H121 1.50, Si85 2.39", "H121": "Cl120 1.50"}, "bader_charges_e": {"Si85": 2.43, "Cl120": -0.5, "H121": 0.11}, "moments_muB": {"cell": 1.0, "H121": 0.44, "Si85": 0.31}, "gap_eV": {"r²SCAN+rVV10": 1.46, "HSE06-D3(BJ)": 1.82}, "dipole_e_Å": -1.1}, {"state": "the path's end", "is": "a minimum", "energy_eV": -0.3, "lengths_Å": {"Si85–Cl120": 2.07, "Cl120–H121": 3.16}, "bonded_neighbours_Å": {"Si85": "C73 1.87, C82 1.87, C83 1.87, Cl120 2.07", "Cl120": "Si85 2.07", "H121": "none"}, "bader_charges_e": {"Si85": 2.79, "Cl120": -0.76, "H121": 0.0}, "moments_muB": {"cell": 1.0, "H121": 0.99}, "gap_eV": {"r²SCAN+rVV10": 2.81, "HSE06-D3(BJ)": 3.41}, "dipole_e_Å": -1.12}, {"state": "the surface after the step", "is": "a minimum", "lengths_Å": {"Si85–Cl120": 2.07}, "bonded_neighbours_Å": {"Si85": "C82 1.87, C73 1.87, C83 1.87, Cl120 2.07", "Cl120": "Si85 2.07"}, "bader_charges_e": {"Si85": 2.79, "Cl120": -0.76}, "gap_eV": {"r²SCAN+rVV10": 2.82, "HSE06-D3(BJ)": 3.42}, "band_edges_from_the_vacuum_eV": {"r²SCAN+rVV10": {"highest_filled": -6.28, "lowest_empty": -3.46}, "HSE06-D3(BJ)": {"highest_filled": -6.67, "lowest_empty": -3.25}}, "dipole_e_Å": -1.12}, {"state": "the leaving gas", "is": "an atom of H", "bonded_neighbours_Å": {"H121": "none"}, "bader_charges_e": {"H121": 0.0}, "moments_muB": {"molecule": 1.0, "H121": 1.0}}]}, "structures": {"about": "Positions in Å of the reacting groups and the atoms that hold them, with the vacuum along +z. The minima and saddles are r²SCAN+rVV10's. The slab is periodic in its plane, so two bonded atoms may be printed a cell apart.", "the path's start": "C73 -0.88 4.61 14.65; C82 -3.55 3.07 14.65; C83 -3.55 6.16 14.65; Si85 -2.66 4.61 15.25; Cl120 -2.65 4.66 18.87; H121 -2.67 4.68 20.16", "the saddle": "C73 -0.88 4.61 14.66; C82 -3.55 3.07 14.66; C83 -3.55 6.16 14.66; Si85 -2.66 4.61 15.22; Cl120 -2.68 4.57 17.61; H121 -2.70 4.46 19.11", "the path's end": "C73 -0.89 4.61 14.66; C82 -3.55 3.08 14.66; C83 -3.55 6.15 14.66; Si85 -2.66 4.61 15.25; Cl120 -2.66 4.61 17.32; H121 -2.25 4.35 20.44"}, "notes_on_the_results": {"doubts": ["It ends on a hexagonally stacked bilayer, which is one of this polytype's two sorts of terrace."]}, "run_times": ["search for the step's paths with the learned potential PET-MAD and D3(BJ) (121 atoms): 588 s on 16 vCPUs (Intel Xeon).", "starts for a second search with the learned potential PET-MAD and D3(BJ) (121 atoms): 429 s on 8 vCPUs (AMD EPYC).", "searches for saddles and their ends with a learned potential, and not DFT (121 atoms): 47 s on one shared H100.", "single points on a second search's paths with the learned potential PET-MAD and D3(BJ) (121 atoms): 54 s on 4 vCPUs (Intel Xeon).", "search for the lowest product with the learned potential PET-MAD and D3(BJ) (121 atoms): 122 s on 16 vCPUs (AMD EPYC).", "first guesses at the step's saddles with the learned potential PET-MAD and D3(BJ) (121 atoms): 281 s on 16 vCPUs (AMD EPYC).", "relaxations with a learned potential, and not DFT (120 atoms): 16 s on one shared H100.", "checks of the proposed structures with the learned potential PET-MAD and D3(BJ) (121 atoms): 25 s on 8 vCPUs (Intel Xeon).", "single points of a molecule or a capped cluster in HSE06-D3(BJ), ωB97M-V, r²SCAN+rVV10, in a triple-zeta basis, in PySCF, 6 runs (1 to 15 atoms): 6 to 164 s each on 8 vCPUs (AMD EPYC, Intel Xeon).", "CCSD(T) of a molecule or a capped cluster in a triple-zeta basis, with MP2 in a quadruple-zeta one, in PySCF, 3 runs (13 to 15 atoms): 183 to 330 s each on 16 vCPUs (AMD EPYC, Intel Xeon).", "CCSD(T) of a molecule or a capped cluster in a triple-zeta basis, with MP2 in a quadruple-zeta one, in PySCF, 3 runs (1 to 14 atoms): 4 to 79 s each on 8 vCPUs (AMD EPYC, Intel Xeon)."]}